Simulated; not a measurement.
{"formula": "NaCdIn2(PO4)3", "space_group": "C2/c", "property": "elastic stiffness", "method": {"name": "r²SCAN, from the stresses under strains of about 1% with the atoms relaxed, at 0 K", "program": "dft", "known_error": "In our tests of r²SCAN on semiconductors and insulators without moments, the bulk modulus was typically 6% from the measured one (167 crystals), and the shear modulus 4%, mostly too high (57)."}, "notes": ["The constants are the independent ones, in Voigt's notation, with x along a and y in the plane of a and b.", "The first three moduli are a polycrystal's, as Hill's means of Reuss's and Voigt's bounds, and they give the sound speeds and the Debye temperature. The hydrostatic bulk modulus is a single crystal's, in the limit of zero pressure. The minimum conductivity is Cahill's estimate of what vibrations alone would carry in the same solid fully disordered, at high temperature, and isn't the crystal's.", "An elastically stable crystal can still have unstable vibrations.", "The remaining notes are on the crystal's structure and ground state.", "The gap in r²SCAN is typically 20 to 30% too narrow, by our tests."], "values": {"bulk_modulus_GPa": 92.4, "shear_modulus_GPa": 43.4, "young_modulus_GPa": 113, "poisson_ratio": 0.3, "elastically_stable": true, "elastic_constants_GPa": {"C11": 121, "C12": 43.5, "C13": 62.8, "C22": 186, "C23": 74.0, "C33": 198, "C44": 40.4, "C55": 53.1, "C66": 27.2, "C15": 1.6, "C25": -3.7, "C35": -19.3, "C46": 2.9}, "density_g_per_cm3": 4.43, "hydrostatic_bulk_modulus_GPa": 88.7, "bulk_modulus_bounds_GPa": [88.7, 96.1], "shear_modulus_bounds_GPa": [41.0, 45.8], "universal_anisotropy_index": 0.66, "bulk_over_shear_modulus": 2.13, "young_moduli_along_x_y_z_GPa": [97.0, 154, 143], "linear_compressibilities_along_x_y_z_per_TPa": [6.1, 3.17, 2.0], "longitudinal_sound_speed_km_per_s": 5.82, "transverse_sound_speed_km_per_s": 3.13, "mean_sound_speed_km_per_s": 3.49, "debye_temperature_K": 445, "minimum_lattice_thermal_conductivity_W_per_m_K": 1.2}, "structure": {"cell": {"a": 12.568, "b": 12.994, "c": 6.599, "beta": 115.32}, "sites": [["Na", "4a", 0, 0, 0], ["Cd", "4e", 0, 0.2378, 0.25], ["In", "8f", 0.2199, 0.3499, 0.131], ["P", "4e", 0, 0.7873, 0.25], ["P", "8f", 0.2443, 0.3901, 0.6364], ["O", "8f", 0.0471, 0.282, 0.9606], ["O", "8f", 0.0932, 0.1401, 0.7351], ["O", "8f", 0.1257, 0.1009, 0.3151], ["O", "8f", 0.1732, 0.3373, 0.4064], ["O", "8f", 0.1914, 0.4943, 0.6458], ["O", "8f", 0.2298, 0.3192, 0.8151]], "relaxed_in": "r²SCAN", "starting_structure": "a measured one from the Crystallography Open Database"}, "ground_state": {"method": "r²SCAN", "program": "dft", "energy_above_hull_meV_per_atom": 0, "magnetic_order": "none"}, "run_times": {"this_property": ["r²SCAN relaxation in a fixed cell for the elastic constants, 9 runs (38 atoms, 45 k-points): from 20 s (2 steps) to 43 s (5 steps) on 16 vCPUs (AMD EPYC), summing to 5.2 min."]}}